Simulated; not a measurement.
{"formula": "K2RuW3O12", "space_group": "R-3m", "property": "magnetic ground state among collinear orders", "method": {"name": "r²SCAN", "program": "dft", "known_error": "On insulators without a U in our tests, it told rightly whether a magnet has a net moment or is an antiferromagnet in 124 of 135, missed measured ordered moments by 0.4 μB on average, and gave an order to 9 of 22 that really have none. Its competing phases and elements may have used any of our builds. Put on one zero, their energies agreed within 0.13 meV per atom in nine of ten, but about one magnetic run in fifty ended in another state."}, "notes": ["The moments are spins alone, and a site's is that within a sphere whose radius is about 0.4 of its atom's shortest bond. That holds only a third to three quarters of a 4d or 5d ion's spin.", "A label such as O2 counts that element's sites, in the structure's order.", "The values with spin–orbit coupling rest on a further run, with no atom moved and the spins started along c. All the others leave it out.", "The magnetic orders were compared without spin–orbit coupling, which is strong on Ru, and can change which is lowest."], "caution": "Some of these results are doubtful; see the notes after them.", "values": {"magnetic_order": "antiferromagnetic", "kind_of_order_is_decided_in_this_method": false, "net_moment_μB_per_formula_unit": 0.0, "site_moments_μB": {"Ru": [1.11, -1.11], "O2": [0.07, -0.07, 0.04, -0.04]}, "with_spin_orbit": {"sizes_of_spin_moments_μB": {"Ru": 1.11}}, "without_it_on_the_same_k_points": {"sizes_of_spin_moments_μB": {"Ru": 1.11}}, "list_of_orders": [{"order": "the ground state's order (spins opposed in 1/3 of the Ru–Ru pairs at 7.23 Å, none at 7.26 Å and all at 7.28 Å)", "energy_meV_per_magnetic_atom": 0.0}, {"order": "parallel spins", "energy_meV_per_magnetic_atom": 0}, {"order": "spins opposed in 2/3 of the Ru–Ru pairs at 7.23 Å, all at 7.26 Å and half at 7.28 Å", "energy_meV_per_magnetic_atom": 1.5}, {"order": "spins opposed in all of the Ru–Ru pairs at 7.23 Å, none at 7.26 Å and none at 7.28 Å", "energy_meV_per_magnetic_atom": 3.3}]}, "structure": {"cell": {"a": 7.274, "c": 17.646}, "sites": [["K", "6c", 0, 0, 0.3512], ["Ru", "3a", 0, 0, 0], ["W", "9d", 0.5, 0, 0.5], ["O", "18h", 0.1226, 0.8774, 0.1892], ["O", "18h", 0.1262, 0.8738, 0.9353]], "relaxed_in": "r²SCAN", "starting_structure": "a calculated one from the Alexandria database"}, "ground_state": {"method": "r²SCAN", "program": "dft", "energy_above_hull_meV_per_atom": 68}, "notes_on_the_results": {"notes": ["By their coarse meshes of k-points, the list's energies can be several meV off.", "The magnetic order is undecided, since the lowest states are too close to rank with confidence. One of them has a net moment of 2.0 μB per formula unit, and the values are for another. Spins are opposed in 1/3 of the Ru–Ru pairs at 7.23 Å and in 2/3 at 7.27 Å. The spins form alternating (101) layers, 5.9 Å apart. With its spins parallel, the net moment is 2.00 μB per formula unit, which counts the spin outside the spheres too.", "This is the lowest state found from 12 collinear starts. The list's distances and energies, per Ru, are from rougher runs with fewer k-points, on one structure close to the final one. With the two compared states relaxed and with the full k-points, this state lies 0.4 meV per Ru below parallel spins. The list leaves out further states, from +4.0 up.", "The starting structure's symmetry leaves electrons in a partly filled degenerate level, so strains that split it were tried too, and led to this state. Parallel spins weren't found with the same distortion, so the small difference between the two may hold more than a coupling of the spins.", "A distortion to a lower symmetry shifts atoms by up to 0.05 Å, which is averaged out in the structure that is given. Before that averaging, Ru has 6 O (4 at 1.95 and 2 at 1.97 Å).", "Without a U, the gap in r²SCAN of a compound with moments on an open d shell can be several times too narrow."]}}